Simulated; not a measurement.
{"formula": "Li3Mn2ZrSe6", "space_group": "C2/m", "property": "relaxed structure and formation energy", "method": {"name": "r²SCAN", "program": "dft", "known_error": "On magnetic metals in our tests, it missed measured formation enthalpies by 0.08 eV per atom and volumes by 2% on average. Its competing phases and elements may have used any of our builds. Put on one zero, their energies agreed within 0.13 meV per atom in nine of ten, but about one magnetic run in fifty ended in another state."}, "notes": ["A learned potential took the relaxation's first steps, and DFT finished it. No distortion of lower symmetry was looked for, except any that an order of spins or orbitals brings, so the crystal may be unstable against one.", "The hull is built from a list of measured and predicted phases of these elements, in the same method. Most of those were relaxed by a learned potential and then loosely by DFT, which in a few left the potential's cell as it was.", "In our tests the cohesive energies of 22 transition metals missed by 0.4 eV per atom on average, and a compound carries its elements' errors in proportion.", "The states at the Fermi level are averaged over about 0.1 eV.", "A label such as Li1 counts that element's sites, in the structure's order.", "Our list of phases has no other structure of this formula, so none was compared.", "Without a U, r²SCAN can turn an insulating sulfide or selenide with moments into a metal, as r²SCAN did GaV₄S₈ in our tests, though most such metals had no gap in HSE06 either.", "r²SCAN can give a metal moments that are too large, or that the real one lacks, and can choose the wrong order."], "values": {"formation_energy_eV_per_atom": -1.247, "energy_above_hull_meV_per_atom": 21, "cohesive_energy_eV_per_atom": 3.92, "band_gap_eV": 0.0, "states_at_fermi_level_per_eV_per_atom": 0.33, "unenhanced_sommerfeld_coefficient_mJ_per_K2_per_mol_of_atoms": 0.78, "density_g_per_cm3": 4.81, "volume_Å3_per_atom": 20.01, "magnetic_order": "ferromagnetic", "kind_of_order_is_decided_in_this_method": true, "net_moment_μB_per_formula_unit": 9.0, "dimensions_of_bonding": 3, "is_polar": false, "nearest_neighbours_Å": {"Mn–Se": 2.65, "Zr–Se": 2.68, "Li–Se": 2.73}, "neighbours": {"Li1": "6 Se (2 at 2.73 and 4 at 2.77 Å) [LiSe₆ octahedron, angles 87 to 93°]", "Li2": "6 Se (2 at 2.74 and 4 at 2.77 Å) [LiSe₆ octahedron, angles 87 to 93°]", "Mn": "6 Se (2 at 2.65 and 4 at 2.68 Å) [MnSe₆ octahedron]", "Zr": "6 Se (2 at 2.68 and 4 at 2.70 Å) [ZrSe₆ octahedron]", "Se1": "2 Mn at 2.68 Å, 1 Zr at 2.68 Å and 3 Li (1 at 2.73 and 2 at 2.77 Å)", "Se2": "2 Mn at 2.65 and 2.68 Å, 1 Zr at 2.70 Å and 3 Li (1 at 2.74 and 2 at 2.77 Å)"}, "shortest_distances_of_other_pairs_Å": {"Li–Li": 3.79, "Mn–Zr": 3.8, "Mn–Mn": 3.8, "Li–Mn": 3.87, "Li–Zr": 3.88}, "lowest_mixture_of_other_formulas": [{"formula": "Li2ZrSe3", "space_group": "C2/m", "share_of_atoms": 0.5, "formation_energy_eV_per_atom": -1.541, "structure_is_by_analogy": true}, {"formula": "MnSe", "space_group": "F-43m", "share_of_atoms": 0.25, "formation_energy_eV_per_atom": -0.94, "structure_is_from": "the Materials Project"}, {"formula": "Li2Se", "space_group": "Fm-3m", "share_of_atoms": 0.125, "formation_energy_eV_per_atom": -1.429, "structure_is_from": "the Materials Project"}, {"formula": "MnSe2", "space_group": "P-3m1", "share_of_atoms": 0.125, "formation_energy_eV_per_atom": -0.675, "structure_is_by_analogy": true}], "energy_above_that_mixture_meV_per_atom": 21}, "structure": {"cell": {"a": 6.57, "b": 11.446, "c": 6.744, "beta": 108.73}, "sites": [["Li", "2a", 0, 0, 0], ["Li", "4g", 0, 0.3328, 0], ["Mn", "4h", 0, 0.1663, 0.5], ["Zr", "2d", 0, 0.5, 0.5], ["Se", "4i", 0.2448, 0, 0.7406], ["Se", "8j", 0.2492, 0.3321, 0.7385]], "relaxed_in": "r²SCAN", "before_relaxation": {"source": "a calculated one from the Alexandria database", "space_group": "C2/m", "cell": {"a": 6.579, "b": 11.423, "c": 6.77, "beta": 108.83}, "sites": [["Li", "2a", 0, 0, 0], ["Li", "4g", 0, 0.3342, 0], ["Mn", "4h", 0, 0.1669, 0.5], ["Zr", "2d", 0, 0.5, 0.5], ["Se", "4i", 0.241, 0, 0.7395], ["Se", "8j", 0.2499, 0.3307, 0.739]]}}, "notes_on_the_results": {"notes": ["Through its 6 Se, each Li shares edges with 6 Li, 4 Mn and 2 Zr, and corners with 4 Mn and 2 Zr. Through its 6 Se, Mn shares edges with 6 Li, 3 Mn and 3 Zr, and corners with 6 Li. Through its 6 Se, Zr shares edges with 6 Li and 6 Mn, and corners with 6 Li.", "The formation energy is relative to bcc Li, antiferromagnetic δ-Mn (lower in r²SCAN than its usual form), ω-Zr (lower in r²SCAN than its usual form) and trigonal Se.", "The MnSe in the mixture lies 40 meV per atom below its usual form, which is in space group Fm-3m (COD 1541251).", "The MnSe₂ in the mixture lies 46 meV per atom below a measured form, which is in space group Pa-3 (COD 1010097).", "Its Fermi level lies about 0.4 eV below a gap of about 0.5 eV, with 1 hole between them for every 12 atoms."]}, "run_times": {"relaxation_and_ground_state": ["The learned potential PET-OMat, first guess at the structure, which DFT may not use (12 atoms): 7 s on 4 vCPUs (AMD EPYC).", "r²SCAN single point (12 atoms, 36 k-points, spin-polarised): 12 s on 4 vCPUs (Intel Xeon).", "r²SCAN single point, 17 runs (spin-polarised): from 17 s (12 atoms, 192 k-points, light settings) to 2.2 min (24 atoms, 256 k-points) on 16 vCPUs (Intel Xeon), summing to 14 min.", "r²SCAN relaxation, 2 runs (spin-polarised): 34 s (12 atoms, 180 k-points, 7 steps) and 97 s (24 atoms, 90 k-points, 8 steps) on 16 vCPUs (Intel Xeon).", "r²SCAN single point with band energies, 3 runs (12 atoms, 8×8×8 k-mesh, spin-polarised): from 38 s (bands at 23 k-points) to 55 s (bands at 269 k-points) on 16 vCPUs (Intel Xeon), summing to 2.4 min.", "Together these used 5.0 vCPU-hours."]}}